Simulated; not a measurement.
{"formula": "NbSe2", "space_group": "R3m", "property": "surface energy and work function", "of": {"face": "(0 0 0 1)", "terminations": ["Se, with Nb at 1.67 Å beneath it as cut", "Se, with Nb at 1.67 Å beneath it as cut"]}, "method": {"name": "r²SCAN+rVV10 on a slab", "program": "dft", "known_error": "In our r²SCAN tests on four faces of Fe and Ni, work functions were 0.25 to 1.0 eV too low, and Fe's mean surface energy matched measurement; other magnets' are untested."}, "notes": ["The slab was started in the crystal's magnetic order, and no other was tried at the face.", "The surface stress is rough: in our test on one face of a metal, it went from 0.8 to 1.9 N/m with the mesh and the thickness.", "Layers, chains or molecules can stay where they began, with forces under the limit, so the outer atoms' moves are unsure.", "The moments are sizes, for each element's outermost atoms, however deep those lie. Each is within a sphere whose radius is about 0.4 of its atom's shortest bond, so a change in that bond at the face changes the value by that alone.", "The cut breaks no bond between nearest neighbours.", "The slab's two sides end in the same planes, but their atoms may lie differently, so its energy and stress are their means, and any pair of numbers has one for each.", "The slab is bare and stoichiometric. A learned potential (PET-OMat) chose its cut, and r²SCAN+rVV10 relaxed it from the crystal's own positions, with its middle held. A reconstruction may have been missed, and no other thickness was tried.", "The remaining notes are on the crystal's structure and ground state.", "r²SCAN+rVV10 can give a metal moments that are too large, or that the real one lacks, and can choose the wrong order."], "caution": "The crystal's structure or ground state is in some doubt; see the notes after the results.", "structure": {"cell": {"a": 3.473, "c": 19.378}, "sites": [["Nb", "3a", 0, 0, 0], ["Se", "3a", 0, 0, 0.2474], ["Se", "3a", 0, 0, 0.4196]], "relaxed_in": "r²SCAN+rVV10", "starting_structure": "a measured one from the Crystallography Open Database", "slab": {"atoms": 6, "thickness_A": 12.9, "surface_cell": {"a": 3.47, "b": 3.47, "gamma": 120.0}}}, "values": {"mean_surface_energy_J_per_m2": 0.18, "cleavage_energy_meV_per_A2": 23.0, "work_function_eV": [5.61, 5.63], "mean_tensile_surface_stress_averaged_over_directions_N_per_m": 0.0, "outer_atoms_move_out_from_slab_middle_A": [{"Se": 0.0}, {"Se": 0.0}], "moment_within_spheres_of_topmost_atoms_μB": [{"Nb": 0.56}, {"Nb": 0.56}], "their_moment_within_spheres_in_the_crystal_μB": [{"Nb": 0.54}, {"Nb": 0.54}]}, "measured": ["Measured on NbSe2 (P63/mmc): work function 5.9 eV."], "ground_state": {"method": "r²SCAN+rVV10", "program": "dft", "energy_above_hull_meV_per_atom": 0, "magnetic_order": "ferromagnetic", "kind_of_order_is_decided_in_this_method": false}, "notes_on_the_results": {"notes": ["The remaining notes are on the crystal's structure and ground state.", "The magnetic order is undecided, since the lowest states are too close to rank with confidence.", "The gap depends on the order: in r²SCAN+rVV10 and on the same k-points, another state, with opposed spins and no net moment, has a gap of 0.26 eV."]}, "run_times": {"this_property": ["The learned potential PET-OMat, first guess at the structure, which DFT may not use (3 atoms): 7 s on 4 vCPUs (AMD EPYC).", "The learned potential PET-OMat, screening and relaxations of candidate slabs (at most 96 atoms, 12 faces): 1.9 min on 16 vCPUs (AMD EPYC).", "r²SCAN+rVV10 relaxation in a fixed cell (6 atoms, 121 k-points, spin-polarised, cell with vacuum, 5 steps): 80 s on 16 vCPUs (Intel Xeon).", "r²SCAN+rVV10 single point (6 atoms, 256 k-points, spin-polarised, cell with vacuum): 80 s on 4 vCPUs (Intel Xeon).", "r²SCAN+rVV10 single point (3 atoms, 2,816 k-points, spin-polarised): 76 s on 16 vCPUs (AMD EPYC).", "Together these used 79 vCPU-minutes."]}}